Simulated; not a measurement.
{"material": "amorphous As₄₄Te₃₇S₁₉", "family": "infrared chalcogenide glasses", "design": {"base": "As", "second": "Te", "second_percent": 37, "third": "S", "third_percent": 19, "fourth": null, "fourth_percent": 0}, "nominal_atomic_percent": {"As": 44.0, "S": 19.0, "Te": 37.0}, "method": "One cell of this glass, which learned potentials quenched from the melt and DFT then relaxed. One cell's values scatter about the glass's. The melts were cooled under a load, which was chosen to bring six trial glasses near their measured densities. So fast a quench leaves more disorder than a real glass has, and the composition may really crystallise or unmix. VASP then calculated the cells in r²SCAN+rVV10 at one k-point, without spin. A cell counts as relaxed if no force is over 0.15 eV/Å. A learned potential proposes how the ions follow a strain or a field, and directions in which it slides are pinned. That can leave one cell's modulus a fifth too high. The moduli are Voigt's averages, an upper bound. Neighbours are counted within 0.4 Å of the sum of their covalent radii but not across four-membered rings, and their means are over the atoms. The mean bond length averages each kind of bond's median. The formation energy is from the elements' crystals and molecules, whose runs had their own cutoff and k-meshes, with no correction. The electrons' responses are plain r²SCAN's. The spectrum is of independent electrons on a finer mesh, with the empty bands raised by HSE06's shift. Tauc's line is fitted where α is 100,000 to 400,000 per cm. The index is at 1550 nm, from that spectrum alone. The index leaves out the defects' absorption, below the Tauc gap or under 0.25 eV in r²SCAN. A nearly gapless cell's index can be a fifth from the others'.", "check_against_measurements": {"summary": "Against measurements on chalcogenide films and glasses, this method's mean error, and its root-mean-square error in a change, were: density 3% low and 4% (32 cases, and 1 with no value); Young's modulus 14% low and 20% (32 cases); index 7% high and 11% (18 cases); dielectric constant κ 4% high and 24% (8 cases, and 2 with no value); Tauc gap 22% low and 29% (27 cases). Over amorphous materials of all sorts, they were 1% high and 2% for 50 bond lengths, and 1% high and 13% for 53 coordination numbers. Between like materials the Tauc gap did no better than predicting no change. There were too few cases to judge dielectric constant κ. No formation energy or thermal conductivity was compared.", "properties": {"density": {"bar": "met", "least_change_taken_as_resolved": "10%"}, "Young's modulus": {"bar": "missed, with an error in a change of 20%, against a bar of 13% and 44% for predicting no change", "least_change_taken_as_resolved": "22%"}, "refractive index": {"bar": "missed, with an error in a change of 11%, against a bar of 3.5% and 22% for predicting no change", "least_change_taken_as_resolved": "13%"}, "mean bond length": {"bar": "missed, with an error in a change of 2.7% among films, against a bar of 2% and 22% for predicting no change", "least_change_taken_as_resolved": "4%"}, "mean coordination number": {"bar": "missed, with an error in a change of 13% (15% among films), against a bar of 10% and 69% for predicting no change", "least_change_taken_as_resolved": "17%"}}, "failed": {"Tauc gap, between like materials": "an error in a change of 29%, against a bar of 9% and 24% for predicting no change"}}, "atoms_in_the_cell": {"As": 44, "S": 19, "Te": 37}, "density_g_per_cm3": 4.729, "youngs_modulus_gpa": 19.968, "mean_coordination": 2.46, "mean_bond_length_angstrom": 2.528, "formation_energy_ev_per_atom": 0.066, "static_dielectric_constant": 17.536, "refractive_index": 3.671, "tauc_gap_ev": 0.992, "bulk_modulus_gpa": 15.468, "shear_modulus_gpa": 7.77, "electronic_dielectric_constant": 12.358, "hse06_gap_between_levels_at_gamma_ev": 0.706, "failures": [], "structure_from_the_learned_potential": {"cubic_cell_side_angstrom": 14.365, "positions_angstrom": {"As": [[7.517, 13.173, 1.935], [7.138, 4.253, 8.989], [2.726, 14.189, 3.708], [12.696, 3.644, 3.8], [11.131, 10.673, 8.442], [13.825, 13.735, 9.775], [4.353, 12.386, 8.916], [9.22, 9.451, 5.57], [1.744, 11.046, 6.866], [11.637, 13.896, 12.549], [0.465, 1.819, 6.114], [10.02, 7.199, 9.131], [10.019, 8.255, 0.724], [2.049, 4.897, 5.801], [12.916, 1.338, 4.636], [9.201, 2.4, 10.944], [1.131, 9.364, 8.643], [6.194, 10.306, 3.7], [9.493, 8.541, 11.179], [10.923, 3.135, 2.16], [2.411, 7.779, 7.259], [8.607, 1.572, 7.457], [3.209, 11.098, 2.106], [0.609, 8.16, 5.553], [8.633, 10.269, 3.235], [4.41, 6.394, 12.234], [8.305, 1.109, 2.049], [11.325, 10.274, 1.379], [12.307, 4.568, 0.636], [13.1, 11.553, 7.156], [7.035, 8.247, 5.975], [0.912, 12.988, 14.028], [8.299, 6.15, 6.375], [7.666, 13.896, 12.783], [2.671, 7.278, 10.699], [13.721, 2.952, 9.632], [10.292, 4.479, 11.949], [4.868, 4.819, 2.283], [2.287, 9.968, 12.956], [1.109, 4.659, 10.018], [11.214, 11.425, 12.091], [5.121, 7.105, 1.268], [7.241, 4.181, 5.148], [13.959, 0.532, 2.568]], "S": [[3.515, 12.105, 4.1], [0.56, 6.164, 4.546], [5.366, 10.552, 1.601], [1.598, 11.932, 12.09], [8.382, 6.624, 10.602], [1.802, 2.999, 4.622], [7.102, 3.332, 11.057], [12.488, 11.01, 10.278], [0.803, 1.25, 9.622], [6.549, 8.057, 3.749], [11.808, 0.241, 10.44], [2.2, 12.753, 8.288], [3.41, 7.089, 14.138], [13.093, 13.775, 7.611], [13.845, 0.028, 12.994], [8.666, 12.581, 14.294], [9.054, 12.491, 3.434], [9.828, 2.907, 8.827], [6.528, 2.436, 7.803]], "Te": [[13.024, 10.591, 13.792], [3.066, 3.322, 8.829], [12.292, 3.074, 12.87], [3.891, 0.849, 5.887], [11.874, 5.61, 10.148], [0.096, 3.671, 1.828], [6.498, 1.109, 3.971], [10.295, 7.111, 4.934], [4.394, 0.682, 1.851], [13.372, 8.069, 7.749], [5.66, 13.326, 6.781], [5.283, 12.704, 12.653], [4.033, 3.792, 12.656], [11.825, 11.786, 4.894], [4.813, 5.504, 8.782], [7.817, 9.147, 13.844], [7.16, 6.467, 14.025], [4.065, 9.717, 6.667], [9.696, 12.783, 7.885], [2.583, 8.705, 3.096], [4.11, 9.496, 11.093], [11.493, 0.633, 1.654], [9.578, 2.952, 5.375], [11.316, 7.385, 13.017], [7.678, 12.08, 9.641], [0.613, 8.048, 1.221], [13.396, 3.775, 7.135], [1.298, 3.977, 12.574], [4.389, 0.015, 10.661], [13.944, 12.252, 3.228], [7.497, 4.796, 2.627], [4.388, 5.706, 4.793], [12.644, 8.342, 2.66], [0.573, 8.129, 12.051], [7.146, 1.801, 14.187], [7.446, 9.385, 9.315], [2.371, 0.832, 14.148]]}}, "structure_relaxed_by_dft": {"cubic_cell_side_angstrom": 14.47, "positions_angstrom": {"As": [[7.616, 13.286, 1.788], [7.336, 4.374, 9.105], [2.738, 0.001, 3.921], [12.817, 3.807, 3.86], [11.167, 10.771, 8.502], [13.962, 13.811, 9.796], [4.401, 12.367, 8.851], [9.052, 9.654, 5.59], [1.65, 11.234, 6.85], [11.809, 14.004, 12.633], [0.485, 1.848, 6.216], [10.209, 7.181, 9.273], [9.959, 8.43, 0.703], [2.086, 5.02, 5.872], [12.983, 1.505, 4.741], [9.432, 2.379, 10.891], [1.235, 9.562, 8.735], [6.188, 10.36, 3.579], [9.542, 8.493, 11.267], [11.055, 3.301, 2.207], [2.51, 7.958, 7.34], [8.658, 1.667, 7.467], [3.157, 11.424, 2.176], [0.564, 8.225, 5.747], [8.639, 10.396, 3.184], [4.265, 6.332, 12.341], [8.363, 1.143, 1.83], [11.321, 10.438, 1.349], [12.496, 4.661, 0.636], [13.11, 11.715, 7.183], [6.884, 8.376, 5.922], [0.824, 12.764, 14.032], [8.182, 6.29, 6.417], [7.711, 13.648, 12.743], [2.429, 6.971, 10.727], [13.977, 2.919, 9.894], [10.542, 4.393, 12.0], [4.824, 4.986, 2.305], [2.328, 9.777, 12.988], [1.431, 4.358, 10.655], [11.284, 11.56, 12.086], [4.922, 7.236, 1.191], [7.178, 4.344, 5.134], [14.013, 0.658, 2.664]], "S": [[3.652, 12.428, 4.152], [0.548, 6.255, 4.684], [5.256, 10.775, 1.536], [1.657, 11.809, 12.132], [8.629, 6.457, 10.722], [1.859, 3.079, 4.758], [7.315, 3.301, 11.099], [12.583, 11.011, 10.331], [0.903, 1.171, 9.719], [6.538, 8.121, 3.579], [12.011, 0.303, 10.52], [2.278, 12.95, 8.188], [3.151, 6.912, 14.224], [13.137, 13.94, 7.667], [14.035, 14.365, 13.068], [8.834, 12.563, 14.342], [9.046, 12.637, 3.406], [9.961, 3.011, 8.777], [6.626, 2.606, 7.84]], "Te": [[13.057, 10.659, 13.825], [3.265, 3.37, 9.105], [12.526, 3.017, 13.09], [4.076, 0.953, 6.038], [12.146, 5.567, 10.278], [0.18, 3.844, 1.912], [6.549, 1.159, 3.778], [10.244, 7.328, 5.131], [4.278, 1.071, 1.99], [13.581, 8.141, 8.013], [5.805, 13.457, 6.817], [5.25, 12.593, 12.76], [4.419, 3.665, 13.096], [11.821, 12.063, 4.95], [4.974, 5.58, 9.01], [7.736, 9.373, 14.056], [6.965, 6.693, 14.067], [3.98, 9.951, 6.459], [9.715, 12.912, 8.279], [2.495, 9.065, 3.191], [4.088, 9.219, 11.097], [11.594, 0.792, 1.65], [9.457, 3.001, 5.268], [11.271, 7.514, 13.102], [7.548, 11.734, 9.586], [0.577, 8.348, 1.315], [13.622, 3.756, 7.404], [1.71, 3.268, 13.151], [4.618, 14.281, 10.692], [13.992, 12.514, 3.317], [7.476, 4.902, 2.59], [4.293, 6.006, 4.739], [12.62, 8.471, 2.613], [0.456, 8.041, 12.108], [7.261, 1.544, 13.968], [7.484, 9.073, 8.962], [2.622, 0.518, 14.017]]}}, "run_times": ["melt and quench on a learned NEP in LAMMPS, and an anneal on PET-MAD-S 1.6, 6 runs (100 atoms): 722 to 1,131 s each on 4 vCPUs (AMD EPYC, Intel Xeon).", "r²SCAN+rVV10 relaxation in VASP, 6 runs (100 atoms): 628 to 2,440 s each on 16 vCPUs (AMD EPYC, Intel Xeon).", "r²SCAN response to a field in VASP, with no result, 2 runs: 116 to 177 s each on 16 vCPUs (AMD EPYC).", "r²SCAN+rVV10 elastic constants in VASP, 6 runs (100 atoms): 1,129 to 1,614 s each on 16 vCPUs (AMD EPYC).", "HSE06 levels in VASP, 4 runs (100 atoms): 181 to 226 s each on 16 vCPUs (AMD EPYC, Intel Xeon).", "r²SCAN optical spectrum in VASP, 4 runs (100 atoms): 470 to 962 s each on 16 vCPUs (AMD EPYC, Intel Xeon).", "r²SCAN response to a field in VASP, 2 runs (100 atoms): 1,763 to 3,040 s each on 16 vCPUs (AMD EPYC, Intel Xeon).", "r²SCAN+rVV10 force constants in VASP, 2 runs (100 atoms): 729 to 810 s each on 16 vCPUs (AMD EPYC)."]}